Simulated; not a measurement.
{"molecule": "InHFCl", "what": "The cross section and rate for the ionisation of chlorofluorohydridoindium by electrons, with its polarisability, in the gas", "formula": "HClFIn", "about": "Each species is calculated as one molecule in vacuum, in its lowest form found. Molecules are chosen to fill series, and some have never been made.", "series": ["The ions of MHFCl, in the gas"], "method": {"structure": "The lowest form found of the neutral, a singlet, from starts that the learned potential OrbMol-v2 proposed. It was relaxed in ωB97X-D3(BJ), in PySCF.", "cross_section": "The binary-encounter-Bethe (BEB) model of Kim and Rudd (Phys. Rev. A 50, 3954), a formula with no fitted constant, on the binding and kinetic energies of Hartree–Fock orbitals from PySCF 2.15.1. Those are in def2-TZVP. The level with the largest share (93%) of the orbital that ωB97X-D3(BJ)'s ion lacks is moved to ωB97M-V's vertical ionisation energy, as is any that lies above that, and the others keep Hartree–Fock's energies, which are often too deep. The rates depend strongly on those levels, so they're rougher than the peak. It's the total over all the ions that a collision gives, but leaves out excitation followed by autoionisation. Orbitals of like energies are listed together. Atoms beyond Ne have that basis uncontracted, and SBKJC core potentials, after Huo and Kim (Chem. Phys. Lett. 319, 576). Ionisation from those cores is left out.", "on_G₀W₀'s_levels": "The same sum, on ωB97X-D3(BJ)'s orbitals in that basis, with their binding energies from PySCF's G₀W₀ (density-fitted, by analytic continuation), and with no level moved. Each estimates a band of the photoelectron spectrum, without spin–orbit coupling, though beyond about 20 eV a real band often breaks up into satellites. Levels that DFT puts deeper than 40 eV only keep DFT's energies, and are marked so. A level's make-up is Löwdin's, in the free atoms' orbitals.", "dipole_and_polarisability": "ωB97M-V without its VV10 term, in PySCF, with all electrons in x2c-TZVPPall and diffuse functions. The polarisability is the electronic part alone, from the dipole in small static fields."}, "checks_against_measurements": ["On 13 measured peak cross sections of main-group molecules (etchants, CO2 and halides of Si, Ga, Ge and Sn), BEB on Hartree–Fock's levels is off by a mean of 1.54 Å² (20.6%), and it misses the limits that were set beforehand (20% in values, 50% in their differences, and 85% of those with the right sign). Its mean signed error is -9.8%, and its largest is 3.71 Å². Its differences between related molecules are 38% off, and 10 of the 11 that are clearly not zero have the right sign. On those 13, BEB on G₀W₀'s levels is off by 22.7%, and misses the limits too. On 7 more (alcohols, oxides of nitrogen and C2H2), which are too few to judge, the two are off by 12.5% and 20.6%, or 16.1% and 19.5% with a rough value for SiMe4.", "The rates, and the cross sections away from the peak, aren't checked.", "On 240 measured photoelectron bands up to 20 eV, of 50 small closed-shell molecules with no metal (matched in order), G₀W₀ is off by a mean of 0.24 eV (1.6%) and at most 1.0 eV, which passes the limit of 3% that was set beforehand. On 58 measured first bands of closed shells, many with heavy atoms, G₀W₀ is off by a mean of 0.15 eV (1.3%) and at most 0.5 eV, which passes the limit of 3% that was set beforehand. Radicals' aren't checked.", "On 16 measured polarisabilities (of hydrides, halides, three metallocenes and OsO4), ωB97M-V is off by a mean of 0.31 Å³ (3.6%), which passes the limit of 6% that was set beforehand, as do its trends. It had no case like this one, so this counts as unchecked."], "vertical_ionisation_energy_eV": {"ωB97M-V": 11.68, "PBE0-D3(BJ)": 11.45, "r²SCAN-D4": 11.25, "B2GP-PLYP-D3(BJ)": 11.66, "CCSD(T)": 11.71}, "Hartree–Fock_orbitals_[binding_eV,kinetic_eV,electrons]": [[12.4, 25.9, 2, "moved to the ionisation energy"], [12.7, 23.1, 2], [13.1, 26.8, 2], [14.5, 39.7, 2], [15.9, 80.0, 4], [17.1, 59.4, 2], [28.1, 63.0, 2], [29.5, 121.6, 8], [30.4, 75.5, 2], [40.7, 103.9, 2], [98.9, 89.6, 6], [146.2, 59.7, 2], [713.5, 1013.4, 2]], "BEB_cross_section_Å²": {"12 eV": 0.0312, "15 eV": 0.721, "20 eV": 2.41, "30 eV": 4.76, "50 eV": 7.06, "70 eV": 7.76, "100 eV": 7.82, "200 eV": 6.64, "500 eV": 4.18, "1000 eV": 2.62}, "its_peak": {"eV": 86, "Å²": 7.87}, "BEB_rate_coefficient_for_Maxwellian_electrons_m³_per_s": {"kT = 2 eV": {"value": 9.4e-17, "with_the_methods'_highest_and_lowest_ionisation_energies": [9.4e-17, 1.1e-16]}, "kT = 3 eV": {"value": 1e-15, "with_the_methods'_highest_and_lowest_ionisation_energies": [1e-15, 1.1e-15]}, "kT = 5 eV": {"value": 8.1e-15, "with_the_methods'_highest_and_lowest_ionisation_energies": [8.1e-15, 8.5e-15]}, "kT = 10 eV": {"value": 4.7e-14, "with_the_methods'_highest_and_lowest_ionisation_energies": [4.7e-14, 4.9e-14]}}, "on_G₀W₀'s_levels": {"G₀W₀_levels_[binding_eV,kinetic_eV,electrons,make-up]": [[11.8, 28.5, 2, "84% Cl 3p"], [12.0, 24.8, 2, "94% Cl 3p"], [12.4, 42.6, 2, "47% Cl 3p, 26% F 2p"], [13.5, 59.4, 2, "55% F 2p, 25% Cl 3p"], [13.7, 80.5, 2, "94% F 2p"], [13.9, 63.5, 2, "70% F 2p"], [15.8, 40.4, 2, "33% In 5s, 31% F 2p"], [24.4, 77.5, 2, "53% In 4d, 40% Cl 3s"], [26.1, 119.8, 8, "98% In 4d"], [26.4, 60.8, 2, "47% In 4d, 46% Cl 3s"], [34.8, 104.6, 2, "90% F 2s"], [86.6, 89.8, 6, "100% In 4p", "DFT's"], [129.7, 60.5, 2, "99% In 4s", "DFT's"], [672.1, 1012.9, 2, "100% F 1s", "DFT's"]], "BEB_cross_section_Å²": {"12 eV": 0.02, "15 eV": 0.923, "20 eV": 2.8, "30 eV": 5.39, "50 eV": 7.91, "70 eV": 8.67, "100 eV": 8.74, "200 eV": 7.42, "500 eV": 4.66, "1000 eV": 2.91}, "its_peak": {"eV": 86, "Å²": 8.78}, "BEB_rate_coefficient_for_Maxwellian_electrons_m³_per_s": {"kT = 2 eV": 1.2e-16, "kT = 3 eV": 1.2e-15, "kT = 5 eV": 9.4e-15, "kT = 10 eV": 5.4e-14}, "agreement": "Its first level, at 11.78 eV, is 1% above ωB97M-V's vertical ionisation energy. Its peak is 12% above that on Hartree–Fock's levels, and its rate at kT = 3 eV is 20% above theirs."}, "in_ωB97M-V": {"dipole_moment_D": 3.04, "mean_polarisability_Å³": 7.14}, "atoms_in_ωB97X-D3(BJ)_Å": "In 0.000 0.000 0.000; H 0.486 -0.946 -1.305; F -0.111 1.934 -0.129; Cl -0.617 -0.661 2.111", "run_times": ["ωB97X-D3(BJ) relaxations of a neutral species, with its vibrations, and its single points in four functionals and with spin–orbit coupling, and its ions at that structure, its Hartree–Fock orbitals and its dipole in small fields, in PySCF (4 atoms): 225 s on 4 vCPUs (Intel Xeon).", "ωB97X-D3(BJ) single points of a neutral and its cation, with the neutral's Hartree–Fock orbitals and G0W0 levels, in PySCF (4 atoms): 34 s on 4 vCPUs (Intel Xeon)."]}